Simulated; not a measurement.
{"formula": "Y4Ir7Si6", "space_group": "Im-3m", "property": "orbital make-up of the electronic states", "method": {"name": "r²SCAN, with Löwdin's projections of the states", "program": "our DFT code", "known_error": "In our tests on 61 crystals, our DFT code and VASP agreed within 0.05 eV on a centre and 1 point on a share nine times in ten, but another choice of orbitals often changes a share by 10 to 60% of itself, and typically moves a centre by 0.1 eV, or by 0.3 for an early metal's d and 0.7 for a metal's p."}, "notes": ["Our DFT code projects the states on free atoms' orbitals, made orthogonal by Löwdin's method, and our own script averages over energy, so counts and shares are approximate.", "A shell's centre is the mean energy of the middle 80% of its filled states, over all its element's atoms, and its marks are the means around their 10% and 90% points. Its count includes its share of the bonds, so a formally empty shell has one too.", "Energies are from the Fermi level, and states are counted down to −12 eV, or −17 for Y 4d and Si 3p. A shell may have gaps between its marks, so its centre is a mean and needn't be a level. Weight in a distant band can pull a mark far out, and the centre too.", "Densities of states are of both spins, and are converged to about 5%, except beside narrow peaks and in dips. Those at the Fermi level are averaged over about 0.1 eV, so beside a steep edge they take in its tail.", "The rest of the states lies in shells that aren't named, such as most elements' outer s, or in no orbital, as between the atoms. Most metals' empty p shells aren't projected on, so their neighbours' counts and shares take in part of that weight.", "The d shell of Y is wide enough to take in part of the neighbours' states, so its weight in the filled states and at the Fermi level can be too high.", "These states are calculated without spin–orbit coupling, which would split Ir 5d."], "structure": {"cell": {"a": 8.258}, "sites": [["Y", "8c", 0.25, 0.25, 0.25], ["Ir", "2a", 0, 0, 0], ["Ir", "12d", 0.25, 0, 0.5], ["Si", "12e", 0.3283, 0, 0]], "relaxed_in": "r²SCAN", "starting_structure": "a calculated one from the Alexandria database"}, "values": {"filled_shells": {"Y 4d": {"electrons_per_atom": 2.2, "centre_eV": -3.38, "lower_mark_eV": -7.5, "upper_mark_eV": -0.7}, "Ir 5d": {"electrons_per_atom": 8.0, "centre_eV": -3.03, "lower_mark_eV": -5.5, "upper_mark_eV": -1.1}, "Si 3p": {"electrons_per_atom": 2.9, "centre_eV": -3.67, "lower_mark_eV": -6.7, "upper_mark_eV": -0.9}}, "states_at_the_fermi_level_per_eV_per_atom": 0.37, "mean_states_per_eV_per_atom_in_ranges_from_the_fermi_level": {"−1.5 to 0 eV": 0.64, "−0.3 to 0 eV": 0.44, "0 to 0.3 eV": 0.31, "0 to 1.5 eV": 0.2}, "shares_at_the_fermi_level_percent": {"Ir 5d": 33, "Y 4d": 30, "Si 3p": 22, "the rest": 15}, "states_at_the_fermi_level_per_eV_per_atom_of_its_element": {"Y 4d": 0.47, "Ir 5d": 0.29, "Si 3p": 0.23}}, "ground_state": {"method": "r²SCAN", "program": "our DFT code", "energy_above_hull_meV_per_atom": 63, "magnetic_order": "none"}, "notes_on_the_results": {"notes": ["Within 1.5 eV of the Fermi level the density of states, per eV and atom and averaged over about 0.1 eV, is highest (1.27) at −1.25 eV. Unaveraged, it is under 0.002, as in a gap or a very light band, from about +0.53 to +0.93 eV."]}, "run_times": {"this_property": ["Our DFT code, r²SCAN single point with density of states (17 atoms, 6×6×6 k-mesh, 11×11×11 k-mesh for the density of states): 25 s on 16 vCPUs (Intel Xeon)."]}}